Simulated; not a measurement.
{"material": "amorphous Si₅₈Y₃₇Al₅ oxynitride with 15% N", "nominal_atomic_percent": {"Al": 1.88, "N": 9.37, "O": 53.11, "Si": 21.76, "Y": 13.88}, "how_its_cells_were_made": "The learned potential PET-MAD-S 1.6 cooled 6 melts of about 98 atoms (starting temperature 3700 to 4300 K) at 82 to 94 K/ps, with its pressure corrected to DFT's, to 45% of their starting temperature, and then to 300 K in a few ps. VASP, in r²SCAN+rVV10 without spin, then relaxed each glass's atoms and volume at 0 K. Springs kept the hot anions from pairing. So fast a quench leaves more disorder than a real glass has, and the composition may really crystallise or unmix.", "cells": 6, "density": {"method": "The volume that VASP's r²SCAN+rVV10 gave after the learned potential's quench.", "known_error": "It was 4% from the measured density (root mean square) in 45 oxide glasses and dense films.", "g_per_cm3": 3.62}, "thermal_conductivity": {"method": "Calculated by the harmonic theory of Allen and Feldman, in r²SCAN+rVV10 without spin, by our plane-wave PAW DFT code. That relaxed each cell's atoms again at its volume, to 0.003 eV/Å, and found its force constants by perturbation theory, at 500 eV and Γ. They were interpolated to 4×4×4 wavevectors, with the long-ranged forces of the Born charges. A mode's diffusivity sums its couplings to the others by the heat flux, and we gave that sum's delta function a Gaussian's standard deviation of 1.3 to 1.4 meV, which is four spacings of the lower half of the modes. The modes have Bose–Einstein statistics, and the structure is frozen at every temperature. Anharmonicity, the long free paths of sound waves, any electrons' heat and a film's interfaces are left out.", "known_error": "It usually reads low, and it failed its check on films. For about 55 bulk oxide glasses at room temperature, it gave a median 0.8 of the measured value, and 0.65 to 1.1 for eight in ten. About a quarter of those were measured as diffusivities, which we multiplied by our own heat capacities. For 19 oxide and nitride films the median was 0.8 too, but that range was 0.5 to 1.6, and it predicted the changes between one laboratory's films no better than assuming none. In–Zn and In–Ga–Zn oxides read 0.45 to 0.75, and no oxide of Hf or Zr could be checked. Other temperatures are nearly unchecked, and the cold values can be much lower still, as Si₃N₄'s was at 100 K.", "numerical_tests": "In tests on three to fourteen oxide cells each, other k-points, a higher cutoff or HSE06 moved the value at 300 K by under 2%. Twice the atoms moved Al₂O₃'s by 2%, and SiO₂'s by −1 ± 8%. VASP's force constants, with our own sum, agreed within 3% in two cells.", "at_300_k_w_per_m_k": 0.781, "its_standard_error_over_the_cells": 0.01, "by_cell_at_300_k_w_per_m_k": {"1": 0.774, "2": 0.82, "3": 0.767, "4": 0.783, "5": 0.793, "6": 0.751}, "thermal_diffusivity_at_300_k_mm2_per_s": 0.38, "by_temperature_w_per_m_k": {"100 K": 0.403, "150 K": 0.552, "200 K": 0.654, "250 K": 0.727, "300 K": 0.781, "400 K": 0.853, "500 K": 0.897, "600 K": 0.925}}, "minimum_thermal_conductivity": {"method": "Cahill and Pohl's formula, for comparison, with the speeds of sound from Voigt's averages of VASP's r²SCAN+rVV10 elastic constants. For those a learned potential proposed how the ions follow a strain.", "known_error": "For about 75 oxides and nitrides, the value at 300 K was a median 1.0 times the measured one, and 0.7 to 1.6 for eight in ten. Such cells' Young's moduli average about a fifth under the measured ones, so the speeds are probably a tenth low.", "longitudinal_and_transverse_speeds_km_per_s": [6.15, 3.29], "at_300_k_w_per_m_k": 1.1, "at_high_temperature_w_per_m_k": 1.3}, "thermodynamics": {"method": "Our harmonic sums over the same r²SCAN+rVV10 modes of our DFT code, at constant volume.", "known_error": "They weren't checked against measurements. They leave out anharmonicity, expansion, the glass transition and the configurational entropy.", "heat_capacity_j_per_g_k": {"100 K": 0.214, "150 K": 0.333, "200 K": 0.429, "250 K": 0.506, "300 K": 0.568, "400 K": 0.658, "500 K": 0.716, "600 K": 0.754}, "vibrational_entropy_at_300_k_j_per_k_and_mole_of_atoms": 16.0, "zero_point_energy_mev_per_atom": 89.7}, "vibrations": {"method": "Our sums over the same harmonic r²SCAN+rVV10 modes and Allen–Feldman diffusivities of our DFT code, with the cells pooled. A participation ratio is 1 where all atoms share a mode's energy equally.", "known_error": "They weren't checked against measurements. In four cells of various glasses, VASP's wavenumbers agreed within about 5 cm⁻¹ (root mean square). So small a cell describes the lowest band poorly, and overstates a localised mode's participation ratio.", "columns": ["per cent of the modes", "their mean diffusivity in mm²/s", "per cent of the conductivity at 300 K", "their mean participation ratio at Γ", "per cent of the infrared intensity at Γ, by the Born charges of every cell"], "by_wavenumber_per_cm": {"0 to 100": [6.0, 0.779, 18.6, 0.24, 0.7], "100 to 200": [15.2, 0.517, 30.3, 0.34, 3.1], "200 to 300": [14.7, 0.373, 19.6, 0.44, 6.6], "300 to 400": [12.6, 0.301, 12.2, 0.4, 7.0], "400 to 500": [12.3, 0.282, 9.6, 0.41, 11.6], "500 to 600": [8.2, 0.241, 4.7, 0.34, 7.5], "600 to 700": [5.2, 0.14, 1.4, 0.23, 4.6], "700 to 800": [4.7, 0.13, 0.9, 0.2, 5.9], "800 to 900": [5.2, 0.098, 0.6, 0.13, 13.4], "900 to 1000": [7.8, 0.172, 1.2, 0.17, 22.1], "1000 to 1100": [5.6, 0.21, 0.8, 0.14, 12.1], "1100 to 1200": [2.3, 0.173, 0.2, 0.06, 5.1], "1200 to 1300": [0.2, 0.019, 0.0, 0.02, 0.3]}}, "dielectric_response": {"method": "Perturbation theory in r²SCAN+rVV10 by our DFT code, on a shifted 2×2×2 mesh, with the ions' part from the harmonic modes at Γ. One soft mode can dominate that part in a cell, so these are medians over every cell.", "known_error": "These weren't themselves checked against measurements. In 356 oxide cells both constants were a median 2% above those of a method in VASP, whose static constant erred by about 25% against measured oxides. That one was 1.6 to 1.8 times too high for five of nine films with much La or Zr, and only 0.4 to 0.6 of the four highest measured constants, those of Nb₂O₅, SrTa₂O₆, LaLuO₃ and a bismuth borate.", "electronic_dielectric_constant": 3.15, "static_dielectric_constant": 9.85, "mean_born_charges_e": {"Al": 2.69, "N": -2.26, "O": -1.95, "Si": 3.19, "Y": 3.66}}, "run_times": ["r²SCAN+rVV10 relaxation, perturbation theory with a field and Allen–Feldman sums in our DFT code, 6 runs (96 to 101 atoms): 380 to 435 s each on 16 vCPUs (AMD EPYC)."]}